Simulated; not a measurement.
{"formula": "Na3Fe2(PO4)3", "space_group": "C2/c", "property": "orbital make-up of the electronic states", "method": {"name": "r²SCAN+U (U = 2.5 eV on Fe), with Löwdin's projections of the states", "program": "our DFT code", "known_error": "In our tests on eleven compounds of Cr to Ni, VASP's U, which acts on other orbitals than our DFT code's, gave the d states 1 to 9 points more of the valence edge, in one made the lowest empty state another band's, and moved the d states' centre up by up to 0.4 eV and the anion's p down by up to 0.6 in the five where those were compared, while another choice of orbitals often changes a share by 10 to 60% of itself."}, "notes": ["Our DFT code projects the states on free atoms' orbitals, made orthogonal by Löwdin's method, and our own script averages over energy, so counts and shares are approximate.", "A shell's centre is the mean energy of the middle 80% of its filled states, over all its element's atoms, and its marks are the means around their 10% and 90% points. Its count includes its share of the bonds, so a formally empty shell has one too.", "What a shell has below the lowest energy that is counted, as in the 2s bands of N, O and F, is left out, so its count can be short.", "Energies are from the valence-band top, and states are counted down to −12 eV. A shell may have gaps between its marks, so its centre is a mean and needn't be a level. Weight in a distant band can pull a mark far out, and the centre too.", "The U lowers the filled states of the shell that it acts on and raises the empty ones, so these figures depend on its size.", "The shares of the highest filled and the lowest empty state are means over any states that are degenerate with them. Those within 0.3 eV can differ, since a flatter band nearby can outweigh that state.", "The rest of the states lies in shells that aren't named, such as most elements' outer s, or in no orbital, as between the atoms. Most metals' empty p shells aren't projected on, so their neighbours' counts and shares take in part of that weight.", "The remaining notes are on the crystal's structure and ground state.", "In our tests on oxides, the gap in r²SCAN with a U missed measured ones by 0.5 eV on average, and was about as often too wide as too narrow.", "r²SCAN+U can choose the wrong magnetic order, or give one to a crystal that really has none."], "structure": {"cell": {"a": 15.149, "b": 8.778, "c": 8.814, "beta": 125.65}, "sites": [["Na", "4c", 0.25, 0.25, 0], ["Na", "8f", 0.1784, 0.0695, 0.2412], ["Fe", "8f", 0.1027, 0.2557, 0.5573], ["P", "4e", 0, 0.955, 0.25], ["P", "8f", 0.1495, 0.4017, 0.2625], ["O", "8f", 0.0421, 0.3315, 0.1037], ["O", "8f", 0.073, 0.0552, 0.4247], ["O", "8f", 0.0785, 0.1419, 0.7343], ["O", "8f", 0.1574, 0.4253, 0.7481], ["O", "8f", 0.1686, 0.3682, 0.4503], ["O", "8f", 0.2383, 0.3262, 0.2518]], "relaxed_in": "r²SCAN+U (U = 2.5 eV on Fe)", "starting_structure": "a calculated one from the Materials Project"}, "values": {"filled_shells": {"Fe 3d": {"electrons_per_atom": 5.6, "centre_eV": -5.78, "lower_mark_eV": -7.8, "upper_mark_eV": -1.9}, "P 3p": {"electrons_per_atom": 1.0, "centre_eV": -4.98, "lower_mark_eV": -6.8, "upper_mark_eV": -2.6}, "O 2p": {"electrons_per_atom": 5.1, "centre_eV": -2.75, "lower_mark_eV": -6.6, "upper_mark_eV": -0.5}}, "shares_within_0.3_eV_of_the_valence_band_top_percent": {"O 2p": 95, "Fe 3d": 3, "the rest": 1}, "shares_within_0.3_eV_of_the_conduction_band_bottom_percent": {"Fe 3d": 90, "O 2p": 8, "P 3p": 1, "the rest": 1}, "shares_of_the_highest_filled_state_percent": {"O 2p": 99, "the rest": 1}, "shares_of_the_lowest_empty_state_percent": {"Fe 3d": 92, "O 2p": 5, "P 3p": 1, "the rest": 2}}, "ground_state": {"method": "r²SCAN+U", "program": "our DFT code", "energy_above_hull_meV_per_atom": 0, "magnetic_order": "antiferromagnetic"}, "run_times": {"this_property": ["Our DFT code, r²SCAN+U single point with density of states (40 atoms, 4×4×4 k-mesh, 9×9×9 k-mesh for the density of states, spin-polarised): 7.2 min on 16 vCPUs (AMD EPYC)."]}}